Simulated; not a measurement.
{"formula": "Sc5MgCu4", "space_group": "P4/mmm", "property": "relaxed structure and formation energy", "method": {"name": "r²SCAN", "program": "dft", "known_error": "On alloys and other crystals with few anions or none in our tests, it missed measured formation enthalpies by 0.05 eV per atom and volumes by 1.5% on average. Its competing phases and elements may have used any of our builds. Put on one zero, their energies agreed within 0.13 meV per atom in nine of ten, but about one magnetic run in fifty ended in another state."}, "notes": ["A learned potential took the relaxation's first steps, and DFT finished it. No distortion of lower symmetry was looked for, except any that an order of spins or orbitals brings, so the crystal may be unstable against one.", "The hull is built from a list of measured and predicted phases of these elements, in the same method. Most of those were relaxed by a learned potential and then loosely by DFT, which in a few left the potential's cell as it was.", "In our tests the cohesive energies of 22 transition metals missed by 0.4 eV per atom on average, and a compound carries its elements' errors in proportion.", "The states at the Fermi level are averaged over about 0.1 eV.", "A label such as Sc1 counts that element's sites, in the structure's order.", "The formation energy is relative to hcp Sc (ferromagnetic in r²SCAN, unlike the real metal; the moments lower that metal by about 40 meV per Sc atom), hcp Mg and fcc Cu.", "Our list of phases has no other structure of this formula, so none was compared."], "values": {"formation_energy_eV_per_atom": -0.224, "energy_above_hull_meV_per_atom": 4, "cohesive_energy_eV_per_atom": 3.97, "band_gap_eV": 0.0, "states_at_fermi_level_per_eV_per_atom": 0.65, "unenhanced_sommerfeld_coefficient_mJ_per_K2_per_mol_of_atoms": 1.54, "density_g_per_cm3": 4.57, "volume_Å3_per_atom": 18.3, "magnetic_order": "none", "dimensions_of_bonding": 3, "is_polar": false, "nearest_neighbours_Å": {"Sc–Cu": 2.76, "Mg–Mg": 3.24}, "neighbours": {"Sc1": "8 Cu at 2.80 Å and 6 Sc (2 at 3.23 and 4 at 3.24 Å)", "Sc2": "8 Cu (4 at 2.81 and 4 at 2.82 Å) and 6 Sc (1 at 3.20, 1 at 3.23 and 4 at 3.24 Å)", "Sc3": "4 Cu at 2.76 Å, 5 Sc (1 at 3.20 and 4 at 3.24 Å) and 4 Mg at 3.24 Å", "Mg": "4 Mg at 3.24 Å and 8 Sc at 3.24 Å [cuboctahedron]", "Cu1": "8 Sc (4 at 2.80 and 4 at 2.81 Å) and 6 Cu (1 at 3.21, 4 at 3.24 and 1 at 3.28 Å)", "Cu2": "8 Sc (4 at 2.76 and 4 at 2.82 Å) and 5 Cu (4 at 3.24 and 1 at 3.28 Å)"}, "shortest_distances_of_other_pairs_Å": {"Mg–Cu": 3.84}, "lowest_mixture_of_other_formulas": [{"formula": "Sc2MgCu2", "space_group": "P4/mbm", "share_of_atoms": 0.5, "formation_energy_eV_per_atom": -0.224, "structure_is_by_analogy": true}, {"formula": "Sc2Cu", "space_group": "Pnma", "share_of_atoms": 0.3, "formation_energy_eV_per_atom": -0.205, "structure_is_by_analogy": true}, {"formula": "ScCu", "space_group": "Pm-3m", "share_of_atoms": 0.2, "formation_energy_eV_per_atom": -0.27, "structure_is_from": "the Materials Project"}], "energy_above_that_mixture_meV_per_atom": 4}, "structure": {"cell": {"a": 3.238, "c": 17.45}, "sites": [["Sc", "1a", 0, 0, 0], ["Sc", "2g", 0, 0, 0.1854], ["Sc", "2g", 0, 0, 0.3687], ["Mg", "1d", 0.5, 0.5, 0.5], ["Cu", "2h", 0.5, 0.5, 0.0921], ["Cu", "2h", 0.5, 0.5, 0.2799]], "relaxed_in": "r²SCAN", "before_relaxation": {"source": "a calculated one from the Alexandria database", "space_group": "P4/mmm", "cell": {"a": 3.249, "c": 17.568}, "sites": [["Sc", "1a", 0, 0, 0], ["Sc", "2g", 0, 0, 0.1865], ["Sc", "2g", 0, 0, 0.3714], ["Mg", "1d", 0.5, 0.5, 0.5], ["Cu", "2h", 0.5, 0.5, 0.0927], ["Cu", "2h", 0.5, 0.5, 0.2821]]}}, "notes_on_the_results": {"notes": ["The relaxed crystal is itself among the listed phases, one from Alexandria.", "No lower state came from starting with parallel or opposed spins."]}, "run_times": {"relaxation_and_ground_state": ["The learned potential PET-MAD, first guess at the structure, which DFT may not use (10 atoms): 14 s on 4 vCPUs (AMD EPYC).", "r²SCAN single point, 9 runs (10 atoms): from 10 s (196 k-points, light settings) to 19 s (196 k-points, spin-polarised, light settings) on 4 vCPUs (AMD EPYC), summing to 2.2 min.", "r²SCAN single point, 2 runs (20 atoms, 98 k-points, spin-polarised, light settings): 13 to 14 s each on 16 vCPUs (AMD EPYC).", "r²SCAN relaxation (10 atoms, 256 k-points, 5 steps): 12 s on 16 vCPUs (AMD EPYC).", "r²SCAN single point with band energies (10 atoms, 288 k-points, bands at 141 k-points): 10 s on 16 vCPUs (AMD EPYC).", "Together these used 23 vCPU-minutes."]}}